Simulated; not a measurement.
{"formula": "CdGeN2", "space_group": "Pna2_1", "property": "infrared spectrum", "method": {"name": "r²SCAN, from the harmonic vibrations at Γ and the Born charges", "program": "dft", "known_error": "In our tests of r²SCAN on 200 measured infrared and Raman lines of 41 crystals, half of the frequencies were within 1.6% and nine in ten within 7%, soft ones worst, but no intensity was compared with a measurement."}, "notes": ["By symmetry, the optical modes are 12A2, seen in Raman spectra alone; and 11A1 + 11B1 + 11B2, seen in both Raman and infrared spectra.", "Only a few kinds of bond are examined in naming a mode's motion, so it may also stretch others.", "The lines are at their harmonic, transverse frequencies. Stability away from Γ wasn't calculated. Intensities are areas, averaged over directions and for a mole of the formula as it's written. A relative one has the largest as 100, and is null where symmetry forbids the line. Brackets give the direction of the field that is absorbed. Only the main shares of the kinetic energy are given.", "The remaining notes are on the crystal's structure and ground state.", "The gap in r²SCAN is typically 20 to 30% too narrow, by our tests."], "structure": {"cell": {"a": 5.613, "b": 6.891, "c": 5.425}, "sites": [["Cd", "4a", 0.0789, 0.1236, 0], ["Ge", "4a", 0.0662, 0.6254, 0.0033], ["N", "4a", 0.0475, 0.5928, 0.3435], ["N", "4a", 0.1143, 0.1576, 0.4151]], "relaxed_in": "r²SCAN", "starting_structure": "a calculated one from the Materials Project"}, "values": {"infrared_active_lines": 33, "strongest_line_cm-1": 564, "its_intensity_km_per_mol": 746, "total_intensity_km_per_mol": 3841, "highest_polar_longitudinal_frequency_cm-1": 827, "lines": [{"frequency_cm-1": 89, "symmetry": "A1 (∥ c)", "relative_intensity": 0, "raman_active": true, "kinetic_energy": "Cd 91%"}, {"frequency_cm-1": 93, "symmetry": "A2", "relative_intensity": null, "raman_active": true, "kinetic_energy": "Cd 82%"}, {"frequency_cm-1": 97, "symmetry": "B1 (∥ a)", "relative_intensity": 0, "raman_active": true, "kinetic_energy": "Cd 80%"}, {"frequency_cm-1": 107, "symmetry": "A2", "relative_intensity": null, "raman_active": true, "kinetic_energy": "Cd 93%"}, {"frequency_cm-1": 116, "symmetry": "A1 (∥ c)", "relative_intensity": 0, "raman_active": true, "kinetic_energy": "Cd 89%"}, {"frequency_cm-1": 117, "symmetry": "B2 (∥ b)", "relative_intensity": 0, "raman_active": true, "kinetic_energy": "Cd 88%"}, {"frequency_cm-1": 119, "symmetry": "B1 (∥ a)", "relative_intensity": 0, "raman_active": true, "kinetic_energy": "Cd 88%"}, {"frequency_cm-1": 128, "symmetry": "A2", "relative_intensity": null, "raman_active": true, "kinetic_energy": "Cd 93%"}, {"frequency_cm-1": 130, "symmetry": "B2 (∥ b)", "relative_intensity": 0, "raman_active": true, "kinetic_energy": "Cd 98%"}, {"frequency_cm-1": 159, "symmetry": "B1 (∥ a)", "relative_intensity": 3, "raman_active": true, "kinetic_energy": "Ge 47%, Cd 45%"}, {"frequency_cm-1": 168, "symmetry": "A1 (∥ c)", "relative_intensity": 3, "raman_active": true, "kinetic_energy": "Ge 58%, Cd 33%"}, {"frequency_cm-1": 181, "symmetry": "A1 (∥ c)", "relative_intensity": 1, "raman_active": true, "kinetic_energy": "Ge 70%, Cd 20%"}, {"frequency_cm-1": 184, "symmetry": "A2", "relative_intensity": null, "raman_active": true, "kinetic_energy": "Ge 84%"}, {"frequency_cm-1": 187, "symmetry": "B2 (∥ b)", "relative_intensity": 4, "raman_active": true, "kinetic_energy": "Ge 47%, Cd 46%"}, {"frequency_cm-1": 240, "symmetry": "B1 (∥ a)", "relative_intensity": 0, "raman_active": true, "kinetic_energy": "Ge 74%, Cd 16%"}, {"frequency_cm-1": 241, "symmetry": "A2", "relative_intensity": null, "raman_active": true, "kinetic_energy": "Ge 71%, Cd 17%"}, {"frequency_cm-1": 280, "symmetry": "B2 (∥ b)", "relative_intensity": 2, "raman_active": true, "kinetic_energy": "Ge 81%"}, {"frequency_cm-1": 291, "symmetry": "A1 (∥ c)", "relative_intensity": 0, "raman_active": true, "kinetic_energy": "Ge 87%"}, {"frequency_cm-1": 306, "symmetry": "B2 (∥ b)", "relative_intensity": 1, "raman_active": true, "kinetic_energy": "Ge 89%"}, {"frequency_cm-1": 306, "symmetry": "B1 (∥ a)", "relative_intensity": 0, "raman_active": true, "kinetic_energy": "Ge 76%"}, {"frequency_cm-1": 311, "symmetry": "A2", "relative_intensity": null, "raman_active": true, "kinetic_energy": "Ge 88%"}, {"frequency_cm-1": 387, "symmetry": "A2", "relative_intensity": null, "raman_active": true, "kinetic_energy": "N 91%"}, {"frequency_cm-1": 396, "symmetry": "B1 (∥ a)", "relative_intensity": 36, "raman_active": true, "kinetic_energy": "N 91%"}, {"frequency_cm-1": 399, "symmetry": "A1 (∥ c)", "relative_intensity": 0, "raman_active": true, "kinetic_energy": "N 96%"}, {"frequency_cm-1": 414, "symmetry": "A1 (∥ c)", "relative_intensity": 50, "raman_active": true, "kinetic_energy": "N 90%"}, {"frequency_cm-1": 440, "symmetry": "B1 (∥ a)", "relative_intensity": 38, "raman_active": true, "kinetic_energy": "N 89%"}, {"frequency_cm-1": 440, "symmetry": "B2 (∥ b)", "relative_intensity": 19, "raman_active": true, "kinetic_energy": "N 96%"}, {"frequency_cm-1": 460, "symmetry": "B2 (∥ b)", "relative_intensity": 2, "raman_active": true, "kinetic_energy": "N 89%"}, {"frequency_cm-1": 470, "symmetry": "A2", "relative_intensity": null, "raman_active": true, "kinetic_energy": "N 97%"}, {"frequency_cm-1": 518, "symmetry": "A2", "relative_intensity": null, "raman_active": true, "kinetic_energy": "N 89%"}, {"frequency_cm-1": 533, "symmetry": "B1 (∥ a)", "relative_intensity": 28, "raman_active": true, "kinetic_energy": "N 88%"}, {"frequency_cm-1": 537, "symmetry": "A1 (∥ c)", "relative_intensity": 73, "raman_active": true, "kinetic_energy": "N 82%, Ge 17%", "motion": "stretches Ge–N"}, {"frequency_cm-1": 560, "symmetry": "A1 (∥ c)", "relative_intensity": 0, "raman_active": true, "kinetic_energy": "N 99%"}, {"frequency_cm-1": 564, "symmetry": "B2 (∥ b)", "relative_intensity": 100, "raman_active": true, "kinetic_energy": "N 83%, Ge 17%", "motion": "stretches Ge–N"}, {"frequency_cm-1": 590, "symmetry": "B2 (∥ b)", "relative_intensity": 1, "raman_active": true, "kinetic_energy": "N 95%"}, {"frequency_cm-1": 608, "symmetry": "A2", "relative_intensity": null, "raman_active": true, "kinetic_energy": "N 91%", "motion": "stretches Ge–N"}, {"frequency_cm-1": 622, "symmetry": "B1 (∥ a)", "relative_intensity": 0, "raman_active": true, "kinetic_energy": "N 90%"}, {"frequency_cm-1": 722, "symmetry": "A1 (∥ c)", "relative_intensity": 0, "raman_active": true, "kinetic_energy": "N 92%", "motion": "stretches Ge–N"}, {"frequency_cm-1": 731, "symmetry": "B1 (∥ a)", "relative_intensity": 58, "raman_active": true, "kinetic_energy": "N 92%", "motion": "stretches Ge–N"}, {"frequency_cm-1": 741, "symmetry": "B2 (∥ b)", "relative_intensity": 36, "raman_active": true, "kinetic_energy": "N 94%", "motion": "stretches Ge–N"}, {"frequency_cm-1": 757, "symmetry": "A2", "relative_intensity": null, "raman_active": true, "kinetic_energy": "N 93%", "motion": "stretches Ge–N"}, {"frequency_cm-1": 772, "symmetry": "A1 (∥ c)", "relative_intensity": 49, "raman_active": true, "kinetic_energy": "N 93%", "motion": "stretches Ge–N"}, {"frequency_cm-1": 781, "symmetry": "A2", "relative_intensity": null, "raman_active": true, "kinetic_energy": "N 95%", "motion": "stretches Ge–N"}, {"frequency_cm-1": 798, "symmetry": "B2 (∥ b)", "relative_intensity": 3, "raman_active": true, "kinetic_energy": "N 100%", "motion": "stretches Ge–N"}, {"frequency_cm-1": 806, "symmetry": "B1 (∥ a)", "relative_intensity": 4, "raman_active": true, "kinetic_energy": "N 95%", "motion": "stretches Ge–N"}]}, "ground_state": {"method": "r²SCAN", "program": "dft", "energy_above_hull_meV_per_atom": 0, "magnetic_order": "none"}, "notes_on_the_results": {"notes": ["The Born charges, as means over directions and each element's atoms, are 2.25 for Cd, 3.26 for Ge and −2.75 for N. A line's dipole needn't follow from the mean Born charges, since their principal values run from −3.53 to −2.21 for N."]}, "run_times": {"this_property": ["r²SCAN DFPT Γ-point phonons, permittivity and Born charges with their ground state (16 atoms, 120 k-points, further k-points of its own for the field's response): 9 s on one H100 GPU."]}}